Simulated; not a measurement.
{"material": "amorphous La₀.₇Lu₀.₃O₁.₅ on 4H-SiC", "family": "amorphous insulators on GaN and silicon carbide", "design": {"channel": "4H-SiC", "host": "La", "guest": "Lu", "share": 0.3, "nitrogen": 0}, "what": "one periodic stack of amorphous La₀.₇Lu₀.₃O₁.₅ and 4H-SiC(0001), with two interfaces", "formula": "La24Lu10C120H24O63Si120", "method": "Quenched from the melt with the learned potential PET-MAD, and partly relaxed in r²SCAN with the channel's inner planes held. The barriers use this stack's line-up, HSE06 edges for the channel, and dielectric-dependent PBE0 edges for the vibrating glass. The channel is two mirrored halves, whose backs are capped with hydrogen and face each other across a gap.", "check_against_measurements": {"summary": "Barriers for holes were compared with 18 photoemission values from three groups, mostly of simple oxides on GaN. A change of insulator within one group's values was 0.63 eV off, against 1.03 eV for predicting no change, but among the metal oxides alone it was hardly better than predicting no change. Barriers for electrons failed the same check (1.6 eV off, no better than no change), and oxynitrides, the interface's own dipole and the other properties are unchecked.", "properties": {"barrier for holes": {"bar": "missed, with an error in a change of 0.63 eV, where 0.5 was allowed and predicting no change gives 1.03", "least_change_taken_as_resolved": "0.65 eV"}}, "failed": {"barrier for electrons": "an error in a change of 1.63 eV, against a bar of 0.50 and 1.60 for predicting no change"}}, "known_limit": "Against 12 measured cases on GaN and SiC, ten of this method's conduction edges were within about 0.8 eV, as often high as low. MgO's was about 3 eV too low, and that of an oxide of Al and Ti 1.5 eV too high. So a change in the barrier for electrons between insulators was no better than predicting none.", "caveats": ["By our own rule, a cell is partly crystallised if its cations' strongest Bragg peak is over half a perfect crystal's. Glassy ones have 0.15 to 0.4 of it, and some lie between.", "The hybrid's gaps of these glasses can miss those of real films by about 2 eV either way. Silica's is 9.9 eV against a measured 8.9 (Afanas'ev and Stesmans, 2000), and MgO's barriers on GaN are 2.3 eV for holes and 0.1 for electrons, against a measured 1.2 and 2.8 (Supardan and colleagues, 2019)."], "quench_ps": 13.8, "partly_crystallised": false, "strongest_bragg_peak_of_the_cations": 0.474, "barriers_ev": {"electrons": -0.006, "holes": 2.067}, "r2scan_gap_at_one_k_point_ev": 0.947, "largest_force_left_ev_angstrom": 0.208, "structure_from_learned_potential": {"lattice_angstrom": [[9.228, 5.328, 0.0], [-9.228, 5.328, 0.0], [0.0, 0.0, 45.583]], "sites_fractional": [["Si", 0.9968, 0.4981, 0.6044], ["Si", 0.1629, 0.8401, 0.6028], ["Si", 0.0025, 0.0146, 0.6004], ["Si", 0.1724, 0.3391, 0.6023], ["Si", 0.3348, 0.6685, 0.603], ["Si", 0.3302, 0.1715, 0.6], ["Si", 0.5052, 0.5025, 0.602], ["Si", 0.6731, 0.8323, 0.6013], ["Si", 0.4959, 0.9989, 0.602], ["Si", 0.6614, 0.3289, 0.6023], ["Si", 0.8311, 0.665, 0.6], ["Si", 0.8236, 0.1607, 0.6004], ["C", 0.1646, 0.6687, 0.5901], ["C", 0.3309, 0.0015, 0.5879], ["C", 0.168, 0.1741, 0.5861], ["C", 0.3371, 0.5041, 0.5883], ["C", 0.5024, 0.8341, 0.589], ["C", 0.5005, 0.3352, 0.5874], ["C", 0.6671, 0.6662, 0.5866], ["C", 0.8317, 0.0009, 0.5864], ["C", 0.6608, 0.165, 0.5872], ["C", 0.8318, 0.4968, 0.5885], ["C", 0.9976, 0.8386, 0.5883], ["C", 0.9985, 0.3323, 0.5896], ["Si", 0.166, 0.6668, 0.5472], ["Si", 0.3328, 0.9999, 0.5462], ["Si", 0.1668, 0.1683, 0.5454], ["Si", 0.3341, 0.5007, 0.5465], ["Si", 0.5004, 0.8333, 0.5466], ["Si", 0.5004, 0.3339, 0.546], ["Si", 0.6664, 0.6664, 0.5456], ["Si", 0.8329, 0.9999, 0.5455], ["Si", 0.6652, 0.1663, 0.5459], ["Si", 0.8332, 0.4989, 0.5465], ["Si", 0.9998, 0.8345, 0.5463], ["Si", 0.9999, 0.3334, 0.5469], ["C", 0.1667, 0.5, 0.5323], ["C", 0.3333, 0.8333, 0.5323], ["C", 0.1667, 1.0, 0.5323], ["C", 0.3333, 0.3333, 0.5323], ["C", 0.5, 0.6667, 0.5323], ["C", 0.5, 0.1667, 0.5323], ["C", 0.6667, 0.5, 0.5323], ["C", 0.8333, 0.8333, 0.5323], ["C", 0.6667, 1.0, 0.5323], ["C", 0.8333, 0.3333, 0.5323], ["C", 0.0, 0.6667, 0.5323], ["C", 0.0, 0.1667, 0.5323], ["Si", 0.1667, 0.5, 0.4907], ["Si", 0.3333, 0.8333, 0.4907], ["Si", 0.1667, 1.0, 0.4907], ["Si", 0.3333, 0.3333, 0.4907], ["Si", 0.5, 0.6667, 0.4907], ["Si", 0.5, 0.1667, 0.4907], ["Si", 0.6667, 0.5, 0.4907], ["Si", 0.8333, 0.8333, 0.4907], ["Si", 0.6667, 1.0, 0.4907], ["Si", 0.8333, 0.3333, 0.4907], ["Si", 0.0, 0.6667, 0.4907], ["Si", 0.0, 0.1667, 0.4907], ["C", 0.1667, 0.6667, 0.4769], ["C", 0.3333, 0.0, 0.4769], ["C", 0.1667, 0.1667, 0.4769], ["C", 0.3333, 0.5, 0.4769], ["C", 0.5, 0.8333, 0.4769], ["C", 0.5, 0.3333, 0.4769], ["C", 0.6667, 0.6667, 0.4769], ["C", 0.8333, 0.0, 0.4769], ["C", 0.6667, 0.1667, 0.4769], ["C", 0.8333, 0.5, 0.4769], ["C", 0.0, 0.8333, 0.4769], ["C", 0.0, 0.3333, 0.4769], ["Si", 0.1667, 0.6667, 0.4355], ["Si", 0.3333, 0.0, 0.4355], ["Si", 0.1667, 0.1667, 0.4355], ["Si", 0.3333, 0.5, 0.4355], ["Si", 0.5, 0.8333, 0.4355], ["Si", 0.5, 0.3333, 0.4355], ["Si", 0.6667, 0.6667, 0.4355], ["Si", 0.8333, 0.0, 0.4355], ["Si", 0.6667, 0.1667, 0.4355], ["Si", 0.8333, 0.5, 0.4355], ["Si", 0.0, 0.8333, 0.4355], ["Si", 0.0, 0.3333, 0.4355], ["C", 1.0, 0.5, 0.4218], ["C", 0.1667, 0.8333, 0.4218], ["C", 0.0, 0.0, 0.4218], ["C", 0.1667, 0.3333, 0.4218], ["C", 0.3333, 0.6667, 0.4218], ["C", 0.3333, 0.1667, 0.4218], ["C", 0.5, 0.5, 0.4218], ["C", 0.6667, 0.8333, 0.4218], ["C", 0.5, 1.0, 0.4218], ["C", 0.6667, 0.3333, 0.4218], ["C", 0.8333, 0.6667, 0.4218], ["C", 0.8333, 0.1667, 0.4218], ["Si", 1.0, 0.5, 0.3802], ["Si", 0.1667, 0.8333, 0.3802], ["Si", 0.0, 0.0, 0.3802], ["Si", 0.1667, 0.3333, 0.3802], ["Si", 0.3333, 0.6667, 0.3802], ["Si", 0.3333, 0.1667, 0.3802], ["Si", 0.5, 0.5, 0.3802], ["Si", 0.6667, 0.8333, 0.3802], ["Si", 0.5, 1.0, 0.3802], ["Si", 0.6667, 0.3333, 0.3802], ["Si", 0.8333, 0.6667, 0.3802], ["Si", 0.8333, 0.1667, 0.3802], ["C", 0.1667, 0.6667, 0.3664], ["C", 0.3333, 0.0, 0.3664], ["C", 0.1667, 0.1667, 0.3664], ["C", 0.3333, 0.5, 0.3664], ["C", 0.5, 0.8333, 0.3664], ["C", 0.5, 0.3333, 0.3664], ["C", 0.6667, 0.6667, 0.3664], ["C", 0.8333, 0.0, 0.3664], ["C", 0.6667, 0.1667, 0.3664], ["C", 0.8333, 0.5, 0.3664], ["C", 0.0, 0.8333, 0.3664], ["C", 0.0, 0.3333, 0.3664], ["H", 0.1667, 0.6667, 0.3429], ["H", 0.3333, 0.0, 0.3429], ["H", 0.1667, 0.1667, 0.3429], ["H", 0.3333, 0.5, 0.3429], ["H", 0.5, 0.8333, 0.3429], ["H", 0.5, 0.3333, 0.3429], ["H", 0.6667, 0.6667, 0.3429], ["H", 0.8333, 0.0, 0.3429], ["H", 0.6667, 0.1667, 0.3429], ["H", 0.8333, 0.5, 0.3429], ["H", 0.0, 0.8333, 0.3429], ["H", 0.0, 0.3333, 0.3429], ["Si", 0.9963, 0.4964, 0.9987], ["Si", 0.1649, 0.8352, 0.9998], ["Si", 0.0018, 0.003, 0.9985], ["Si", 0.1727, 0.3379, 0.9995], ["Si", 0.3293, 0.6695, 0.9993], ["Si", 0.3361, 0.1682, 0.9989], ["Si", 0.5028, 0.4996, 0.9991], ["Si", 0.6621, 0.8316, 0.9993], ["Si", 0.4987, 0.9993, 0.0043], ["Si", 0.6637, 0.327, 0.0007], ["Si", 0.8334, 0.6669, 0.9988], ["Si", 0.8321, 0.1648, 0.0003], ["C", 0.1623, 0.666, 0.0133], ["C", 0.3318, 0.0004, 0.0144], ["C", 0.1684, 0.1681, 0.0132], ["C", 0.337, 0.5048, 0.0133], ["C", 0.4975, 0.8312, 0.0145], ["C", 0.5001, 0.333, 0.014], ["C", 0.6673, 0.6675, 0.0132], ["C", 0.8323, 0.9979, 0.0131], ["C", 0.6676, 0.1651, 0.0155], ["C", 0.8311, 0.4983, 0.0131], ["C", 0.9986, 0.8349, 0.0133], ["C", 0.0009, 0.3326, 0.0133], ["Si", 0.1655, 0.6662, 0.0548], ["Si", 0.333, 0.0001, 0.0556], ["Si", 0.1669, 0.1668, 0.0547], ["Si", 0.3341, 0.501, 0.0548], ["Si", 0.4996, 0.8327, 0.0557], ["Si", 0.4998, 0.3335, 0.0551], ["Si", 0.6669, 0.6668, 0.0547], ["Si", 0.8335, 0.9994, 0.0548], ["Si", 0.6668, 0.1664, 0.0561], ["Si", 0.8331, 0.5001, 0.0547], ["Si", 0.9994, 0.8336, 0.0548], ["Si", 0.0003, 0.3334, 0.0548], ["C", 0.1667, 0.5, 0.0689], ["C", 0.3333, 0.8333, 0.0689], ["C", 0.1667, 1.0, 0.0689], ["C", 0.3333, 0.3333, 0.0689], ["C", 0.5, 0.6667, 0.0689], ["C", 0.5, 0.1667, 0.0689], ["C", 0.6667, 0.5, 0.0689], ["C", 0.8333, 0.8333, 0.0689], ["C", 0.6667, 1.0, 0.0689], ["C", 0.8333, 0.3333, 0.0689], ["C", 0.0, 0.6667, 0.0689], ["C", 0.0, 0.1667, 0.0689], ["Si", 0.1667, 0.5, 0.1105], ["Si", 0.3333, 0.8333, 0.1105], ["Si", 0.1667, 1.0, 0.1105], ["Si", 0.3333, 0.3333, 0.1105], ["Si", 0.5, 0.6667, 0.1105], ["Si", 0.5, 0.1667, 0.1105], ["Si", 0.6667, 0.5, 0.1105], ["Si", 0.8333, 0.8333, 0.1105], ["Si", 0.6667, 1.0, 0.1105], ["Si", 0.8333, 0.3333, 0.1105], ["Si", 0.0, 0.6667, 0.1105], ["Si", 0.0, 0.1667, 0.1105], ["C", 0.1667, 0.6667, 0.1243], ["C", 0.3333, 0.0, 0.1243], ["C", 0.1667, 0.1667, 0.1243], ["C", 0.3333, 0.5, 0.1243], ["C", 0.5, 0.8333, 0.1243], ["C", 0.5, 0.3333, 0.1243], ["C", 0.6667, 0.6667, 0.1243], ["C", 0.8333, 0.0, 0.1243], ["C", 0.6667, 0.1667, 0.1243], ["C", 0.8333, 0.5, 0.1243], ["C", 0.0, 0.8333, 0.1243], ["C", 0.0, 0.3333, 0.1243], ["Si", 0.1667, 0.6667, 0.1657], ["Si", 0.3333, 0.0, 0.1657], ["Si", 0.1667, 0.1667, 0.1657], ["Si", 0.3333, 0.5, 0.1657], ["Si", 0.5, 0.8333, 0.1657], ["Si", 0.5, 0.3333, 0.1657], ["Si", 0.6667, 0.6667, 0.1657], ["Si", 0.8333, 0.0, 0.1657], ["Si", 0.6667, 0.1667, 0.1657], ["Si", 0.8333, 0.5, 0.1657], ["Si", 0.0, 0.8333, 0.1657], ["Si", 0.0, 0.3333, 0.1657], ["C", 1.0, 0.5, 0.1794], ["C", 0.1667, 0.8333, 0.1794], ["C", 0.0, 0.0, 0.1794], ["C", 0.1667, 0.3333, 0.1794], ["C", 0.3333, 0.6667, 0.1794], ["C", 0.3333, 0.1667, 0.1794], ["C", 0.5, 0.5, 0.1794], ["C", 0.6667, 0.8333, 0.1794], ["C", 0.5, 1.0, 0.1794], ["C", 0.6667, 0.3333, 0.1794], ["C", 0.8333, 0.6667, 0.1794], ["C", 0.8333, 0.1667, 0.1794], ["Si", 1.0, 0.5, 0.2209], ["Si", 0.1667, 0.8333, 0.2209], ["Si", 0.0, 0.0, 0.2209], ["Si", 0.1667, 0.3333, 0.2209], ["Si", 0.3333, 0.6667, 0.2209], ["Si", 0.3333, 0.1667, 0.2209], ["Si", 0.5, 0.5, 0.2209], ["Si", 0.6667, 0.8333, 0.2209], ["Si", 0.5, 1.0, 0.2209], ["Si", 0.6667, 0.3333, 0.2209], ["Si", 0.8333, 0.6667, 0.2209], ["Si", 0.8333, 0.1667, 0.2209], ["C", 0.1667, 0.6667, 0.2348], ["C", 0.3333, 0.0, 0.2348], ["C", 0.1667, 0.1667, 0.2348], ["C", 0.3333, 0.5, 0.2348], ["C", 0.5, 0.8333, 0.2348], ["C", 0.5, 0.3333, 0.2348], ["C", 0.6667, 0.6667, 0.2348], ["C", 0.8333, 0.0, 0.2348], ["C", 0.6667, 0.1667, 0.2348], ["C", 0.8333, 0.5, 0.2348], ["C", 0.0, 0.8333, 0.2348], ["C", 0.0, 0.3333, 0.2348], ["H", 0.1667, 0.6667, 0.2583], ["H", 0.3333, 0.0, 0.2583], ["H", 0.1667, 0.1667, 0.2583], ["H", 0.3333, 0.5, 0.2583], ["H", 0.5, 0.8333, 0.2583], ["H", 0.5, 0.3333, 0.2583], ["H", 0.6667, 0.6667, 0.2583], ["H", 0.8333, 0.0, 0.2583], ["H", 0.6667, 0.1667, 0.2583], ["H", 0.8333, 0.5, 0.2583], ["H", 0.0, 0.8333, 0.2583], ["H", 0.0, 0.3333, 0.2583], ["Lu", 0.9592, 0.2889, 0.8009], ["Lu", 0.0152, 0.9819, 0.7979], ["O", 0.8676, 0.0604, 0.8029], ["O", 0.4252, 0.764, 0.6977], ["O", 0.3379, 0.6679, 0.6392], ["Lu", 0.9278, 0.8571, 0.6596], ["O", 0.9528, 0.2911, 0.7527], ["O", 0.6252, 0.621, 0.9039], ["O", 0.9502, 0.7008, 0.6888], ["Lu", 0.1964, 0.0244, 0.9316], ["La", 0.5929, 0.0698, 0.9369], ["La", 0.3428, 0.2335, 0.74], ["O", 0.6364, 0.2459, 0.9046], ["O", 0.0485, 0.9815, 0.8454], ["O", 0.4513, 0.1514, 0.848], ["La", 0.1754, 0.7015, 0.672], ["O", 0.4691, 0.3489, 0.6948], ["La", 0.407, 0.1185, 0.6694], ["O", 0.1499, 0.1692, 0.9038], ["O", 0.2551, 0.9426, 0.7066], ["O", 0.3442, 0.9506, 0.9117], ["O", 0.1869, 0.3543, 0.6386], ["O", 0.8336, 0.6666, 0.9628], ["La", 0.8491, 0.0493, 0.8586], ["O", 0.8018, 0.8197, 0.7717], ["La", 0.8134, 0.8463, 0.929], ["O", 0.9859, 0.7498, 0.7999], ["O", 0.8443, 0.929, 0.6946], ["O", 0.3559, 0.8975, 0.7929], ["O", 0.8253, 0.659, 0.636], ["O", 0.6533, 0.2975, 0.9657], ["La", 0.4057, 0.9128, 0.8646], ["O", 0.0067, 0.0105, 0.9623], ["La", 0.0011, 0.7807, 0.7352], ["O", 0.7706, 0.3218, 0.7938], ["La", 0.7334, 0.3363, 0.8599], ["O", 0.0922, 0.0328, 0.7529], ["O", 0.5152, 0.1568, 0.7465], ["O", 0.3052, 0.4296, 0.7501], ["Lu", 0.161, 0.7104, 0.7988], ["O", 0.1628, 0.4928, 0.9099], ["La", 0.7136, 0.5649, 0.7881], ["O", 0.82, 0.159, 0.9649], ["O", 0.7928, 0.5102, 0.7401], ["Lu", 0.5621, 0.6223, 0.857], ["O", 0.4221, 0.7028, 0.8776], ["La", 0.6895, 0.4621, 0.9299], ["O", 0.645, 0.8284, 0.9637], ["La", 0.9427, 0.7373, 0.8584], ["O", 0.1534, 0.8544, 0.639], ["O", 0.3464, 0.4365, 0.849], ["O", 0.0122, 0.8341, 0.9082], ["O", 0.5227, 0.5093, 0.638], ["La", 0.9772, 0.2693, 0.6663], ["La", 0.0128, 0.2588, 0.9303], ["La", 0.1801, 0.5142, 0.86], ["O", 0.7081, 0.5278, 0.8416], ["O", 0.7517, 0.8167, 0.8448], ["O", 0.1889, 0.3518, 0.9641], ["O", 0.1646, 0.8469, 0.9645], ["Lu", 0.3347, 0.4331, 0.7978], ["La", 0.6305, 0.9391, 0.6705], ["O", 0.1686, 0.7235, 0.8477], ["O", 0.1545, 0.2233, 0.8096], ["O", 0.7964, 0.1395, 0.6359], ["O", 0.6988, 0.8294, 0.6371], ["La", 0.4069, 0.8951, 0.7386], ["O", 0.6235, 0.0074, 0.8362], ["La", 0.373, 0.5109, 0.6728], ["La", 0.4004, 0.5796, 0.9301], ["O", 0.6312, 0.9682, 0.7619], ["La", 0.851, 0.0288, 0.7398], ["O", 0.3188, 0.1807, 0.6353], ["O", 0.3263, 0.6846, 0.9638], ["O", 0.9922, 0.4893, 0.6411], ["O", 0.1426, 0.4703, 0.6958], ["La", 0.2575, 0.191, 0.8567], ["La", 0.7185, 0.4895, 0.6722], ["O", 0.7766, 0.036, 0.908], ["O", 0.8878, 0.53, 0.8925], ["La", 0.0956, 0.6702, 0.9281], ["Lu", 0.1465, 0.4828, 0.7418], ["O", 0.3421, 0.1605, 0.9638], ["O", 0.4676, 0.3369, 0.7861], ["O", 0.9409, 0.3069, 0.849], ["O", 0.1596, 0.5035, 0.7989], ["O", 0.5121, 0.4974, 0.9635], ["O", 0.7574, 0.1706, 0.7031], ["Lu", 0.654, 0.8676, 0.8008], ["Lu", 0.7498, 0.2943, 0.7422], ["O", 0.5319, 0.6357, 0.8069], ["O", 0.0086, 0.0453, 0.6358], ["O", 0.1582, 0.6888, 0.7498], ["O", 0.6487, 0.3161, 0.6386], ["O", 0.9893, 0.4901, 0.963], ["La", 0.5248, 0.1395, 0.8], ["O", 0.4872, 0.9944, 0.6384]]}, "structure_after_r2scan": {"lattice_angstrom": [[9.228, 5.328, 0.0], [-9.228, 5.328, 0.0], [0.0, 0.0, 45.583]], "sites_fractional": [["Si", 0.9962, 0.4976, 0.6042], ["Si", 0.1622, 0.8378, 0.6024], ["Si", 0.003, 0.0123, 0.5999], ["Si", 0.1719, 0.3382, 0.6018], ["Si", 0.336, 0.6672, 0.6024], ["Si", 0.33, 0.1692, 0.6], ["Si", 0.5025, 0.5006, 0.6006], ["Si", 0.6735, 0.8314, 0.6005], ["Si", 0.4965, 0.9982, 0.6011], ["Si", 0.6601, 0.3287, 0.6011], ["Si", 0.8299, 0.6629, 0.6003], ["Si", 0.8257, 0.1619, 0.6002], ["C", 0.1651, 0.6675, 0.59], ["C", 0.3307, 0.9998, 0.5877], ["C", 0.1681, 0.1726, 0.586], ["C", 0.3355, 0.5029, 0.5875], ["C", 0.5029, 0.8335, 0.5885], ["C", 0.4986, 0.3333, 0.5867], ["C", 0.6671, 0.6652, 0.5863], ["C", 0.8325, 0.0009, 0.5862], ["C", 0.6618, 0.1646, 0.5869], ["C", 0.8317, 0.4966, 0.5882], ["C", 0.9968, 0.8363, 0.588], ["C", 0.9988, 0.3328, 0.5892], ["Si", 0.166, 0.6665, 0.5472], ["Si", 0.3328, 0.9997, 0.5462], ["Si", 0.167, 0.1681, 0.5455], ["Si", 0.3336, 0.5004, 0.5462], ["Si", 0.5007, 0.8332, 0.5464], ["Si", 0.4998, 0.3333, 0.5458], ["Si", 0.6666, 0.6664, 0.5455], ["Si", 0.8331, 0.9999, 0.5455], ["Si", 0.6654, 0.1661, 0.5458], ["Si", 0.8332, 0.499, 0.5464], ["Si", 0.9993, 0.8339, 0.5463], ["Si", 1.0, 0.3335, 0.5468], ["C", 0.1667, 0.5, 0.5323], ["C", 0.3333, 0.8333, 0.5323], ["C", 0.1667, 1.0, 0.5323], ["C", 0.3333, 0.3333, 0.5323], ["C", 0.5, 0.6667, 0.5323], ["C", 0.5, 0.1667, 0.5323], ["C", 0.6667, 0.5, 0.5323], ["C", 0.8333, 0.8333, 0.5323], ["C", 0.6667, 1.0, 0.5323], ["C", 0.8333, 0.3333, 0.5323], ["C", 0.0, 0.6667, 0.5323], ["C", 0.0, 0.1667, 0.5323], ["Si", 0.1667, 0.5, 0.4907], ["Si", 0.3333, 0.8333, 0.4907], ["Si", 0.1667, 1.0, 0.4907], ["Si", 0.3333, 0.3333, 0.4907], ["Si", 0.5, 0.6667, 0.4907], ["Si", 0.5, 0.1667, 0.4907], ["Si", 0.6667, 0.5, 0.4907], ["Si", 0.8333, 0.8333, 0.4907], ["Si", 0.6667, 1.0, 0.4907], ["Si", 0.8333, 0.3333, 0.4907], ["Si", 0.0, 0.6667, 0.4907], ["Si", 0.0, 0.1667, 0.4907], ["C", 0.1667, 0.6667, 0.4769], ["C", 0.3333, 0.0, 0.4769], ["C", 0.1667, 0.1667, 0.4769], ["C", 0.3333, 0.5, 0.4769], ["C", 0.5, 0.8333, 0.4769], ["C", 0.5, 0.3333, 0.4769], ["C", 0.6667, 0.6667, 0.4769], ["C", 0.8333, 0.0, 0.4769], ["C", 0.6667, 0.1667, 0.4769], ["C", 0.8333, 0.5, 0.4769], ["C", 0.0, 0.8333, 0.4769], ["C", 0.0, 0.3333, 0.4769], ["Si", 0.1667, 0.6667, 0.4355], ["Si", 0.3333, 0.0, 0.4355], ["Si", 0.1667, 0.1667, 0.4355], ["Si", 0.3333, 0.5, 0.4355], ["Si", 0.5, 0.8333, 0.4355], ["Si", 0.5, 0.3333, 0.4355], ["Si", 0.6667, 0.6667, 0.4355], ["Si", 0.8333, 0.0, 0.4355], ["Si", 0.6667, 0.1667, 0.4355], ["Si", 0.8333, 0.5, 0.4355], ["Si", 0.0, 0.8333, 0.4355], ["Si", 0.0, 0.3333, 0.4355], ["C", 1.0, 0.5, 0.4218], ["C", 0.1667, 0.8333, 0.4218], ["C", 0.0, 0.0, 0.4218], ["C", 0.1667, 0.3333, 0.4218], ["C", 0.3333, 0.6667, 0.4218], ["C", 0.3333, 0.1667, 0.4218], ["C", 0.5, 0.5, 0.4218], ["C", 0.6667, 0.8333, 0.4218], ["C", 0.5, 1.0, 0.4218], ["C", 0.6667, 0.3333, 0.4218], ["C", 0.8333, 0.6667, 0.4218], ["C", 0.8333, 0.1667, 0.4218], ["Si", 1.0, 0.5, 0.3802], ["Si", 0.1667, 0.8333, 0.3802], ["Si", 0.0, 0.0, 0.3802], ["Si", 0.1667, 0.3333, 0.3802], ["Si", 0.3333, 0.6667, 0.3802], ["Si", 0.3333, 0.1667, 0.3802], ["Si", 0.5, 0.5, 0.3802], ["Si", 0.6667, 0.8333, 0.3802], ["Si", 0.5, 1.0, 0.3802], ["Si", 0.6667, 0.3333, 0.3802], ["Si", 0.8333, 0.6667, 0.3802], ["Si", 0.8333, 0.1667, 0.3802], ["C", 0.1667, 0.6667, 0.3664], ["C", 0.3333, 0.0, 0.3664], ["C", 0.1667, 0.1667, 0.3664], ["C", 0.3333, 0.5, 0.3664], ["C", 0.5, 0.8333, 0.3664], ["C", 0.5, 0.3333, 0.3664], ["C", 0.6667, 0.6667, 0.3664], ["C", 0.8333, 0.0, 0.3664], ["C", 0.6667, 0.1667, 0.3664], ["C", 0.8333, 0.5, 0.3664], ["C", 0.0, 0.8333, 0.3664], ["C", 0.0, 0.3333, 0.3664], ["H", 0.1667, 0.6667, 0.3429], ["H", 0.3333, 0.0, 0.3429], ["H", 0.1667, 0.1667, 0.3429], ["H", 0.3333, 0.5, 0.3429], ["H", 0.5, 0.8333, 0.3429], ["H", 0.5, 0.3333, 0.3429], ["H", 0.6667, 0.6667, 0.3429], ["H", 0.8333, 0.0, 0.3429], ["H", 0.6667, 0.1667, 0.3429], ["H", 0.8333, 0.5, 0.3429], ["H", 0.0, 0.8333, 0.3429], ["H", 0.0, 0.3333, 0.3429], ["Si", 0.9948, 0.4967, 0.998], ["Si", 0.1638, 0.8321, 0.9999], ["Si", 0.0026, 0.0021, 0.9986], ["Si", 0.1731, 0.3367, 0.9994], ["Si", 0.3286, 0.667, 0.9989], ["Si", 0.3357, 0.1681, 0.9987], ["Si", 0.5047, 0.4981, 0.9996], ["Si", 0.6636, 0.8305, 0.9991], ["Si", 0.4976, 0.9981, 0.01], ["Si", 0.6621, 0.3274, 0.0006], ["Si", 0.8332, 0.6688, 0.9996], ["Si", 0.8338, 0.1638, 1.0], ["C", 0.1624, 0.6643, 0.013], ["C", 0.3311, 0.9992, 0.0142], ["C", 0.1686, 0.1674, 0.0131], ["C", 0.3376, 0.504, 0.013], ["C", 0.4976, 0.8307, 0.0139], ["C", 0.4991, 0.3308, 0.0142], ["C", 0.6668, 0.6674, 0.0138], ["C", 0.8327, 0.9972, 0.0129], ["C", 0.6674, 0.1643, 0.0149], ["C", 0.8302, 0.498, 0.0129], ["C", 0.0002, 0.8349, 0.0136], ["C", 0.0008, 0.333, 0.0126], ["Si", 0.1648, 0.6651, 0.0546], ["Si", 0.3319, 1.0, 0.0562], ["Si", 0.167, 0.167, 0.0546], ["Si", 0.3339, 0.5006, 0.0546], ["Si", 0.4995, 0.8317, 0.0562], ["Si", 0.4995, 0.3334, 0.0552], ["Si", 0.6671, 0.6669, 0.0549], ["Si", 0.8341, 0.9991, 0.0546], ["Si", 0.6676, 0.1669, 0.0566], ["Si", 0.8327, 0.5001, 0.0546], ["Si", 0.9995, 0.8334, 0.0548], ["Si", 0.0006, 0.3334, 0.0545], ["C", 0.1667, 0.5, 0.0689], ["C", 0.3333, 0.8333, 0.0689], ["C", 0.1667, 1.0, 0.0689], ["C", 0.3333, 0.3333, 0.0689], ["C", 0.5, 0.6667, 0.0689], ["C", 0.5, 0.1667, 0.0689], ["C", 0.6667, 0.5, 0.0689], ["C", 0.8333, 0.8333, 0.0689], ["C", 0.6667, 1.0, 0.0689], ["C", 0.8333, 0.3333, 0.0689], ["C", 0.0, 0.6667, 0.0689], ["C", 0.0, 0.1667, 0.0689], ["Si", 0.1667, 0.5, 0.1105], ["Si", 0.3333, 0.8333, 0.1105], ["Si", 0.1667, 1.0, 0.1105], ["Si", 0.3333, 0.3333, 0.1105], ["Si", 0.5, 0.6667, 0.1105], ["Si", 0.5, 0.1667, 0.1105], ["Si", 0.6667, 0.5, 0.1105], ["Si", 0.8333, 0.8333, 0.1105], ["Si", 0.6667, 1.0, 0.1105], ["Si", 0.8333, 0.3333, 0.1105], ["Si", 0.0, 0.6667, 0.1105], ["Si", 0.0, 0.1667, 0.1105], ["C", 0.1667, 0.6667, 0.1243], ["C", 0.3333, 0.0, 0.1243], ["C", 0.1667, 0.1667, 0.1243], ["C", 0.3333, 0.5, 0.1243], ["C", 0.5, 0.8333, 0.1243], ["C", 0.5, 0.3333, 0.1243], ["C", 0.6667, 0.6667, 0.1243], ["C", 0.8333, 0.0, 0.1243], ["C", 0.6667, 0.1667, 0.1243], ["C", 0.8333, 0.5, 0.1243], ["C", 0.0, 0.8333, 0.1243], ["C", 0.0, 0.3333, 0.1243], ["Si", 0.1667, 0.6667, 0.1657], ["Si", 0.3333, 0.0, 0.1657], ["Si", 0.1667, 0.1667, 0.1657], ["Si", 0.3333, 0.5, 0.1657], ["Si", 0.5, 0.8333, 0.1657], ["Si", 0.5, 0.3333, 0.1657], ["Si", 0.6667, 0.6667, 0.1657], ["Si", 0.8333, 0.0, 0.1657], ["Si", 0.6667, 0.1667, 0.1657], ["Si", 0.8333, 0.5, 0.1657], ["Si", 0.0, 0.8333, 0.1657], ["Si", 0.0, 0.3333, 0.1657], ["C", 1.0, 0.5, 0.1794], ["C", 0.1667, 0.8333, 0.1794], ["C", 0.0, 0.0, 0.1794], ["C", 0.1667, 0.3333, 0.1794], ["C", 0.3333, 0.6667, 0.1794], ["C", 0.3333, 0.1667, 0.1794], ["C", 0.5, 0.5, 0.1794], ["C", 0.6667, 0.8333, 0.1794], ["C", 0.5, 1.0, 0.1794], ["C", 0.6667, 0.3333, 0.1794], ["C", 0.8333, 0.6667, 0.1794], ["C", 0.8333, 0.1667, 0.1794], ["Si", 1.0, 0.5, 0.2209], ["Si", 0.1667, 0.8333, 0.2209], ["Si", 0.0, 0.0, 0.2209], ["Si", 0.1667, 0.3333, 0.2209], ["Si", 0.3333, 0.6667, 0.2209], ["Si", 0.3333, 0.1667, 0.2209], ["Si", 0.5, 0.5, 0.2209], ["Si", 0.6667, 0.8333, 0.2209], ["Si", 0.5, 1.0, 0.2209], ["Si", 0.6667, 0.3333, 0.2209], ["Si", 0.8333, 0.6667, 0.2209], ["Si", 0.8333, 0.1667, 0.2209], ["C", 0.1667, 0.6667, 0.2348], ["C", 0.3333, 0.0, 0.2348], ["C", 0.1667, 0.1667, 0.2348], ["C", 0.3333, 0.5, 0.2348], ["C", 0.5, 0.8333, 0.2348], ["C", 0.5, 0.3333, 0.2348], ["C", 0.6667, 0.6667, 0.2348], ["C", 0.8333, 0.0, 0.2348], ["C", 0.6667, 0.1667, 0.2348], ["C", 0.8333, 0.5, 0.2348], ["C", 0.0, 0.8333, 0.2348], ["C", 0.0, 0.3333, 0.2348], ["H", 0.1667, 0.6667, 0.2583], ["H", 0.3333, 0.0, 0.2583], ["H", 0.1667, 0.1667, 0.2583], ["H", 0.3333, 0.5, 0.2583], ["H", 0.5, 0.8333, 0.2583], ["H", 0.5, 0.3333, 0.2583], ["H", 0.6667, 0.6667, 0.2583], ["H", 0.8333, 0.0, 0.2583], ["H", 0.6667, 0.1667, 0.2583], ["H", 0.8333, 0.5, 0.2583], ["H", 0.0, 0.8333, 0.2583], ["H", 0.0, 0.3333, 0.2583], ["Lu", 0.9574, 0.2834, 0.8012], ["Lu", 0.0545, 0.9773, 0.799], ["O", 0.9123, 0.0648, 0.8035], ["O", 0.4539, 0.7576, 0.6982], ["O", 0.3449, 0.6694, 0.6386], ["Lu", 0.928, 0.8541, 0.6596], ["O", 0.9567, 0.2778, 0.752], ["O", 0.643, 0.612, 0.9049], ["O", 0.9655, 0.7142, 0.6901], ["Lu", 0.1918, 0.0148, 0.9323], ["La", 0.5947, 0.0751, 0.937], ["La", 0.3628, 0.2308, 0.7414], ["O", 0.6528, 0.2511, 0.9058], ["O", 0.0716, 0.9748, 0.8469], ["O", 0.4789, 0.1452, 0.8489], ["La", 0.1988, 0.712, 0.6708], ["O", 0.469, 0.342, 0.6967], ["La", 0.43, 0.1345, 0.669], ["O", 0.1313, 0.1477, 0.9029], ["O", 0.2887, 0.924, 0.7046], ["O", 0.347, 0.9468, 0.9105], ["O", 0.1857, 0.3534, 0.6379], ["O", 0.8341, 0.677, 0.9639], ["La", 0.8829, 0.0456, 0.8606], ["O", 0.8284, 0.8146, 0.7723], ["La", 0.8149, 0.8453, 0.9293], ["O", 0.0198, 0.7471, 0.8002], ["O", 0.8652, 0.9775, 0.6915], ["O", 0.3839, 0.8867, 0.795], ["O", 0.8266, 0.6559, 0.6364], ["O", 0.6521, 0.2956, 0.9657], ["La", 0.4374, 0.9053, 0.8641], ["O", 0.0079, 0.0091, 0.9622], ["La", 0.0274, 0.767, 0.7373], ["O", 0.783, 0.3229, 0.7968], ["La", 0.7532, 0.3273, 0.8607], ["O", 0.1133, 0.0201, 0.7513], ["O", 0.5317, 0.1449, 0.7467], ["O", 0.3098, 0.4145, 0.752], ["Lu", 0.189, 0.6997, 0.8004], ["O", 0.1813, 0.4853, 0.9107], ["La", 0.7412, 0.5633, 0.7897], ["O", 0.82, 0.1571, 0.9645], ["O", 0.8286, 0.516, 0.7425], ["Lu", 0.5823, 0.6139, 0.858], ["O", 0.443, 0.6948, 0.8781], ["La", 0.7352, 0.4766, 0.9312], ["O", 0.6432, 0.8243, 0.9634], ["La", 0.9647, 0.7295, 0.8599], ["O", 0.1486, 0.8469, 0.6385], ["O", 0.3635, 0.4234, 0.8493], ["O", 0.0108, 0.8178, 0.9097], ["O", 0.5141, 0.506, 0.6361], ["La", 0.986, 0.2549, 0.6672], ["La", 0.015, 0.2534, 0.9304], ["La", 0.1972, 0.5032, 0.8611], ["O", 0.7304, 0.5227, 0.8433], ["O", 0.7724, 0.8114, 0.8459], ["O", 0.191, 0.3487, 0.964], ["O", 0.1686, 0.8443, 0.9645], ["Lu", 0.3597, 0.4239, 0.7989], ["La", 0.6355, 0.9399, 0.6682], ["O", 0.1962, 0.7178, 0.8489], ["O", 0.2385, 0.1902, 0.8076], ["O", 0.8036, 0.144, 0.6358], ["O", 0.6999, 0.8285, 0.6366], ["La", 0.4306, 0.8813, 0.739], ["O", 0.6552, 0.0107, 0.835], ["La", 0.388, 0.5069, 0.6728], ["La", 0.4159, 0.5713, 0.9317], ["O", 0.6642, 0.9687, 0.7618], ["La", 0.8834, 0.0189, 0.7415], ["O", 0.3207, 0.1736, 0.6354], ["O", 0.3293, 0.6821, 0.9631], ["O", 0.9878, 0.4909, 0.6411], ["O", 0.1544, 0.4673, 0.6957], ["La", 0.2854, 0.1791, 0.8587], ["La", 0.7778, 0.4726, 0.6721], ["O", 0.7728, 0.0348, 0.9069], ["O", 0.9217, 0.5217, 0.8918], ["La", 0.13, 0.6747, 0.9279], ["Lu", 0.1564, 0.4687, 0.7414], ["O", 0.3404, 0.1545, 0.9637], ["O", 0.5143, 0.3575, 0.7826], ["O", 0.9617, 0.2958, 0.8492], ["O", 0.1702, 0.4805, 0.8015], ["O", 0.5204, 0.4924, 0.9642], ["O", 0.771, 0.2524, 0.6958], ["Lu", 0.6838, 0.8675, 0.802], ["Lu", 0.7632, 0.2949, 0.7409], ["O", 0.5509, 0.634, 0.8079], ["O", 0.0102, 0.0399, 0.6353], ["O", 0.1871, 0.6789, 0.7517], ["O", 0.6459, 0.3152, 0.6371], ["O", 0.9856, 0.4954, 0.9619], ["La", 0.5384, 0.1358, 0.7999], ["O", 0.4889, 0.9922, 0.6376]]}, "definitions": "The barrier for holes is the channel's valence edge less the insulator's, and that for electrons is the insulator's conduction edge less the channel's. By our own rule, the glass's valence edge passes over one filled level for every 20 anions, which in oxides usually puts it 0.2 to 0.7 eV under the highest, and with nitrogen can put it further. Its conduction edge passes over up to as many empty levels that are spread over fewer than ten atoms.", "run_times": ["r²SCAN and HSE06 on the channel's crystal (8 atoms): 8 s on 16 vCPUs (Intel Xeon).", "melt, quench and vibrations of the glass with PET-MAD, 6 runs (90 atoms): 1,186 to 3,933 s each on 4 vCPUs (AMD EPYC).", "r²SCAN relaxation of the glass in the DFT code, 6 runs (90 atoms): 345 to 924 s each on 16 vCPUs (AMD EPYC, Intel Xeon).", "levels of the glass in the DFT code, once with HSE06 and twice with dielectric-dependent PBE0, 6 runs (90 atoms): 463 to 1,477 s each on 16 vCPUs (Intel Xeon).", "melt and quench of the insulator on the channel with PET-MAD, 10 runs (265 atoms): 1,082 to 1,375 s each on 16 vCPUs (AMD EPYC).", "r²SCAN relaxation of the stack in the DFT code, 10 runs (361 atoms): 305 to 690 s each on 16 vCPUs (Intel Xeon)."]}